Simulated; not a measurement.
{"material": "amorphous Lu₀.₇Si₀.₃O₁.₆₅ on GaN", "family": "amorphous insulators on GaN and silicon carbide", "design": {"channel": "GaN", "host": "Lu", "guest": "Si", "share": 0.3, "nitrogen": 0}, "what": "one periodic stack of amorphous Lu₀.₇Si₀.₃O₁.₆₅ and GaN(0001), with two interfaces", "formula": "Ga120Lu28H18N120O75Si12", "method": "Quenched from the melt with the learned potential PET-MAD, and partly relaxed in r²SCAN with the channel's inner planes held. The barriers use this stack's line-up, HSE06 edges for the channel, and dielectric-dependent PBE0 edges for the vibrating glass. The channel is two mirrored halves, whose backs are capped with hydrogen and face each other across a gap.", "check_against_measurements": {"summary": "Barriers for holes were compared with 18 photoemission values from three groups, mostly of simple oxides on GaN. A change of insulator within one group's values was 0.63 eV off, against 1.03 eV for predicting no change, but among the metal oxides alone it was hardly better than predicting no change. Barriers for electrons failed the same check (1.6 eV off, no better than no change), and oxynitrides, the interface's own dipole and the other properties are unchecked.", "properties": {"barrier for holes": {"bar": "missed, with an error in a change of 0.63 eV, where 0.5 was allowed and predicting no change gives 1.03", "least_change_taken_as_resolved": "0.65 eV"}}, "failed": {"barrier for electrons": "an error in a change of 1.63 eV, against a bar of 0.50 and 1.60 for predicting no change"}}, "known_limit": "Against 12 measured cases on GaN and SiC, ten of this method's conduction edges were within about 0.8 eV, as often high as low. MgO's was about 3 eV too low, and that of an oxide of Al and Ti 1.5 eV too high. So a change in the barrier for electrons between insulators was no better than predicting none.", "caveats": ["By our own rule, a cell is partly crystallised if its cations' strongest Bragg peak is over half a perfect crystal's. Glassy ones have 0.15 to 0.4 of it, and some lie between.", "The hybrid's gaps of these glasses can miss those of real films by about 2 eV either way. Silica's is 9.9 eV against a measured 8.9 (Afanas'ev and Stesmans, 2000), and MgO's barriers on GaN are 2.3 eV for holes and 0.1 for electrons, against a measured 1.2 and 2.8 (Supardan and colleagues, 2019)."], "quench_ps": 13.8, "partly_crystallised": false, "strongest_bragg_peak_of_the_cations": 0.235, "barriers_ev": {"electrons": 2.212, "holes": 1.219}, "r2scan_gap_at_one_k_point_ev": 2.128, "largest_force_left_ev_angstrom": 0.052, "structure_from_learned_potential": {"lattice_angstrom": [[9.567, 5.524, 0.0], [-9.567, 5.524, 0.0], [0.0, 0.0, 44.936]], "sites_fractional": [["Ga", 0.9967, 0.4996, 0.6273], ["Ga", 0.1631, 0.8303, 0.6219], ["Ga", 0.9989, 0.0012, 0.617], ["Ga", 0.1651, 0.3411, 0.6253], ["Ga", 0.3389, 0.6719, 0.6288], ["Ga", 0.3333, 0.168, 0.6251], ["Ga", 0.4961, 0.4978, 0.6238], ["Ga", 0.6627, 0.8305, 0.6263], ["Ga", 0.4926, 0.9985, 0.621], ["Ga", 0.6669, 0.3317, 0.6215], ["Ga", 0.8268, 0.6623, 0.6251], ["Ga", 0.8312, 0.1678, 0.624], ["N", 0.1683, 0.6643, 0.612], ["N", 0.3262, 0.0002, 0.6085], ["N", 0.1665, 0.1713, 0.6114], ["N", 0.3325, 0.5052, 0.6106], ["N", 0.4989, 0.8334, 0.6105], ["N", 0.4963, 0.3307, 0.6094], ["N", 0.6639, 0.6665, 0.6104], ["N", 0.8299, 0.9978, 0.6107], ["N", 0.663, 0.1615, 0.6086], ["N", 0.8353, 0.5018, 0.6095], ["N", 0.9953, 0.8313, 0.6101], ["N", 0.997, 0.3351, 0.6101], ["Ga", 0.1674, 0.6647, 0.5676], ["Ga", 0.3326, 0.0006, 0.5657], ["Ga", 0.169, 0.1696, 0.5663], ["Ga", 0.3335, 0.5017, 0.5672], ["Ga", 0.4991, 0.8319, 0.5669], ["Ga", 0.4995, 0.3331, 0.5663], ["Ga", 0.6664, 0.6666, 0.567], ["Ga", 0.8305, 0.9994, 0.5661], ["Ga", 0.6665, 0.1661, 0.5658], ["Ga", 0.8347, 0.5005, 0.5666], ["Ga", 0.999, 0.8311, 0.5657], ["Ga", 0.9998, 0.3344, 0.567], ["N", 0.0, 0.5, 0.5524], ["N", 0.1667, 0.8333, 0.5524], ["N", 0.0, 0.0, 0.5524], ["N", 0.1667, 0.3333, 0.5524], ["N", 0.3333, 0.6667, 0.5524], ["N", 0.3333, 0.1667, 0.5524], ["N", 0.5, 0.5, 0.5524], ["N", 0.6667, 0.8333, 0.5524], ["N", 0.5, 0.0, 0.5524], ["N", 0.6667, 0.3333, 0.5524], ["N", 0.8333, 0.6667, 0.5524], ["N", 0.8333, 0.1667, 0.5524], ["Ga", 0.0, 0.5, 0.5088], ["Ga", 0.1667, 0.8333, 0.5088], ["Ga", 0.0, 0.0, 0.5088], ["Ga", 0.1667, 0.3333, 0.5088], ["Ga", 0.3333, 0.6667, 0.5088], ["Ga", 0.3333, 0.1667, 0.5088], ["Ga", 0.5, 0.5, 0.5088], ["Ga", 0.6667, 0.8333, 0.5088], ["Ga", 0.5, 0.0, 0.5088], ["Ga", 0.6667, 0.3333, 0.5088], ["Ga", 0.8333, 0.6667, 0.5088], ["Ga", 0.8333, 0.1667, 0.5088], ["N", 0.1667, 0.6667, 0.4946], ["N", 0.3333, 1.0, 0.4946], ["N", 0.1667, 0.1667, 0.4946], ["N", 0.3333, 0.5, 0.4946], ["N", 0.5, 0.8333, 0.4946], ["N", 0.5, 0.3333, 0.4946], ["N", 0.6667, 0.6667, 0.4946], ["N", 0.8333, 1.0, 0.4946], ["N", 0.6667, 0.1667, 0.4946], ["N", 0.8333, 0.5, 0.4946], ["N", 0.0, 0.8333, 0.4946], ["N", 1.0, 0.3333, 0.4946], ["Ga", 0.1667, 0.6667, 0.451], ["Ga", 0.3333, 1.0, 0.451], ["Ga", 0.1667, 0.1667, 0.451], ["Ga", 0.3333, 0.5, 0.451], ["Ga", 0.5, 0.8333, 0.451], ["Ga", 0.5, 0.3333, 0.451], ["Ga", 0.6667, 0.6667, 0.451], ["Ga", 0.8333, 1.0, 0.451], ["Ga", 0.6667, 0.1667, 0.451], ["Ga", 0.8333, 0.5, 0.451], ["Ga", 0.0, 0.8333, 0.451], ["Ga", 1.0, 0.3333, 0.451], ["N", 0.0, 0.5, 0.4368], ["N", 0.1667, 0.8333, 0.4368], ["N", 0.0, 0.0, 0.4368], ["N", 0.1667, 0.3333, 0.4368], ["N", 0.3333, 0.6667, 0.4368], ["N", 0.3333, 0.1667, 0.4368], ["N", 0.5, 0.5, 0.4368], ["N", 0.6667, 0.8333, 0.4368], ["N", 0.5, 0.0, 0.4368], ["N", 0.6667, 0.3333, 0.4368], ["N", 0.8333, 0.6667, 0.4368], ["N", 0.8333, 0.1667, 0.4368], ["Ga", 0.0, 0.5, 0.3932], ["Ga", 0.1667, 0.8333, 0.3932], ["Ga", 0.0, 0.0, 0.3932], ["Ga", 0.1667, 0.3333, 0.3932], ["Ga", 0.3333, 0.6667, 0.3932], ["Ga", 0.3333, 0.1667, 0.3932], ["Ga", 0.5, 0.5, 0.3932], ["Ga", 0.6667, 0.8333, 0.3932], ["Ga", 0.5, 0.0, 0.3932], ["Ga", 0.6667, 0.3333, 0.3932], ["Ga", 0.8333, 0.6667, 0.3932], ["Ga", 0.8333, 0.1667, 0.3932], ["N", 0.1667, 0.6667, 0.379], ["N", 0.3333, 1.0, 0.379], ["N", 0.1667, 0.1667, 0.379], ["N", 0.3333, 0.5, 0.379], ["N", 0.5, 0.8333, 0.379], ["N", 0.5, 0.3333, 0.379], ["N", 0.6667, 0.6667, 0.379], ["N", 0.8333, 1.0, 0.379], ["N", 0.6667, 0.1667, 0.379], ["N", 0.8333, 0.5, 0.379], ["N", 0.0, 0.8333, 0.379], ["N", 1.0, 0.3333, 0.379], ["H", 0.3333, 1.0, 0.3563], ["H", 0.1667, 0.1667, 0.3563], ["H", 0.3333, 0.5, 0.3563], ["H", 0.5, 0.8333, 0.3563], ["H", 0.6667, 0.6667, 0.3563], ["H", 0.6667, 0.1667, 0.3563], ["H", 0.8333, 0.5, 0.3563], ["H", 0.0, 0.8333, 0.3563], ["H", 1.0, 0.3333, 0.3563], ["Ga", 0.9977, 0.5038, 0.0039], ["Ga", 0.1661, 0.8395, 0.9996], ["Ga", 0.9969, 0.0029, 0.9994], ["Ga", 0.1661, 0.3375, 0.0048], ["Ga", 0.3299, 0.6698, 0.0], ["Ga", 0.3281, 0.1736, 0.0003], ["Ga", 0.5007, 0.5116, 0.0022], ["Ga", 0.6649, 0.842, 0.9968], ["Ga", 0.5018, 0.0087, 0.9996], ["Ga", 0.6608, 0.3398, 0.9997], ["Ga", 0.8322, 0.6721, 0.9982], ["Ga", 0.8325, 0.1726, 0.0021], ["N", 0.1643, 0.6718, 0.0145], ["N", 0.3329, 0.0072, 0.0135], ["N", 0.1617, 0.1673, 0.0153], ["N", 0.3312, 0.5061, 0.0158], ["N", 0.4985, 0.8385, 0.0131], ["N", 0.4944, 0.3387, 0.0147], ["N", 0.6706, 0.6786, 0.0138], ["N", 0.8303, 0.0042, 0.0136], ["N", 0.6672, 0.1757, 0.0144], ["N", 0.831, 0.5053, 0.014], ["N", 0.9991, 0.8372, 0.0136], ["N", 0.9974, 0.3378, 0.0164], ["Ga", 0.1673, 0.6681, 0.0581], ["Ga", 0.3334, 0.0009, 0.0574], ["Ga", 0.166, 0.1655, 0.0584], ["Ga", 0.3338, 0.5015, 0.0588], ["Ga", 0.5007, 0.8341, 0.0571], ["Ga", 0.4991, 0.3336, 0.0579], ["Ga", 0.6683, 0.6694, 0.0573], ["Ga", 0.8326, 0.9995, 0.0574], ["Ga", 0.6665, 0.1679, 0.0579], ["Ga", 0.8322, 0.5009, 0.0578], ["Ga", 0.9998, 0.8335, 0.0572], ["Ga", 0.9991, 0.3334, 0.0593], ["N", 0.0, 0.5, 0.072], ["N", 0.1667, 0.8333, 0.072], ["N", 0.0, 0.0, 0.072], ["N", 0.1667, 0.3333, 0.072], ["N", 0.3333, 0.6667, 0.072], ["N", 0.3333, 0.1667, 0.072], ["N", 0.5, 0.5, 0.072], ["N", 0.6667, 0.8333, 0.072], ["N", 0.5, 0.0, 0.072], ["N", 0.6667, 0.3333, 0.072], ["N", 0.8333, 0.6667, 0.072], ["N", 0.8333, 0.1667, 0.072], ["Ga", 0.0, 0.5, 0.1156], ["Ga", 0.1667, 0.8333, 0.1156], ["Ga", 0.0, 0.0, 0.1156], ["Ga", 0.1667, 0.3333, 0.1156], ["Ga", 0.3333, 0.6667, 0.1156], ["Ga", 0.3333, 0.1667, 0.1156], ["Ga", 0.5, 0.5, 0.1156], ["Ga", 0.6667, 0.8333, 0.1156], ["Ga", 0.5, 0.0, 0.1156], ["Ga", 0.6667, 0.3333, 0.1156], ["Ga", 0.8333, 0.6667, 0.1156], ["Ga", 0.8333, 0.1667, 0.1156], ["N", 0.1667, 0.6667, 0.1298], ["N", 0.3333, 1.0, 0.1298], ["N", 0.1667, 0.1667, 0.1298], ["N", 0.3333, 0.5, 0.1298], ["N", 0.5, 0.8333, 0.1298], ["N", 0.5, 0.3333, 0.1298], ["N", 0.6667, 0.6667, 0.1298], ["N", 0.8333, 1.0, 0.1298], ["N", 0.6667, 0.1667, 0.1298], ["N", 0.8333, 0.5, 0.1298], ["N", 0.0, 0.8333, 0.1298], ["N", 1.0, 0.3333, 0.1298], ["Ga", 0.1667, 0.6667, 0.1734], ["Ga", 0.3333, 1.0, 0.1734], ["Ga", 0.1667, 0.1667, 0.1734], ["Ga", 0.3333, 0.5, 0.1734], ["Ga", 0.5, 0.8333, 0.1734], ["Ga", 0.5, 0.3333, 0.1734], ["Ga", 0.6667, 0.6667, 0.1734], ["Ga", 0.8333, 1.0, 0.1734], ["Ga", 0.6667, 0.1667, 0.1734], ["Ga", 0.8333, 0.5, 0.1734], ["Ga", 0.0, 0.8333, 0.1734], ["Ga", 1.0, 0.3333, 0.1734], ["N", 0.0, 0.5, 0.1876], ["N", 0.1667, 0.8333, 0.1876], ["N", 0.0, 0.0, 0.1876], ["N", 0.1667, 0.3333, 0.1876], ["N", 0.3333, 0.6667, 0.1876], ["N", 0.3333, 0.1667, 0.1876], ["N", 0.5, 0.5, 0.1876], ["N", 0.6667, 0.8333, 0.1876], ["N", 0.5, 0.0, 0.1876], ["N", 0.6667, 0.3333, 0.1876], ["N", 0.8333, 0.6667, 0.1876], ["N", 0.8333, 0.1667, 0.1876], ["Ga", 0.0, 0.5, 0.2312], ["Ga", 0.1667, 0.8333, 0.2312], ["Ga", 0.0, 0.0, 0.2312], ["Ga", 0.1667, 0.3333, 0.2312], ["Ga", 0.3333, 0.6667, 0.2312], ["Ga", 0.3333, 0.1667, 0.2312], ["Ga", 0.5, 0.5, 0.2312], ["Ga", 0.6667, 0.8333, 0.2312], ["Ga", 0.5, 0.0, 0.2312], ["Ga", 0.6667, 0.3333, 0.2312], ["Ga", 0.8333, 0.6667, 0.2312], ["Ga", 0.8333, 0.1667, 0.2312], ["N", 0.1667, 0.6667, 0.2454], ["N", 0.3333, 1.0, 0.2454], ["N", 0.1667, 0.1667, 0.2454], ["N", 0.3333, 0.5, 0.2454], ["N", 0.5, 0.8333, 0.2454], ["N", 0.5, 0.3333, 0.2454], ["N", 0.6667, 0.6667, 0.2454], ["N", 0.8333, 1.0, 0.2454], ["N", 0.6667, 0.1667, 0.2454], ["N", 0.8333, 0.5, 0.2454], ["N", 0.0, 0.8333, 0.2454], ["N", 1.0, 0.3333, 0.2454], ["H", 0.3333, 1.0, 0.2681], ["H", 0.1667, 0.1667, 0.2681], ["H", 0.3333, 0.5, 0.2681], ["H", 0.5, 0.8333, 0.2681], ["H", 0.6667, 0.6667, 0.2681], ["H", 0.6667, 0.1667, 0.2681], ["H", 0.8333, 0.5, 0.2681], ["H", 0.0, 0.8333, 0.2681], ["H", 1.0, 0.3333, 0.2681], ["O", 0.4746, 0.9277, 0.9078], ["Si", 0.4428, 0.0618, 0.7799], ["Si", 0.7167, 0.8552, 0.8239], ["O", 0.3034, 0.5217, 0.8394], ["O", 0.464, 0.1215, 0.8134], ["Lu", 0.0266, 0.9559, 0.8125], ["O", 0.2085, 0.3124, 0.798], ["O", 0.6568, 0.4571, 0.8979], ["O", 0.9072, 0.184, 0.7795], ["O", 0.6658, 0.8658, 0.9548], ["Si", 0.5307, 0.7935, 0.6908], ["O", 0.5774, 0.9359, 0.7104], ["Lu", 0.1834, 0.8797, 0.7526], ["O", 0.8125, 0.802, 0.8074], ["O", 0.4017, 0.8577, 0.8489], ["O", 0.3094, 0.9795, 0.7112], ["O", 0.7337, 0.2778, 0.9132], ["O", 0.6541, 0.8301, 0.6668], ["Si", 0.8796, 0.097, 0.8699], ["O", 0.8129, 0.5321, 0.7211], ["O", 0.1919, 0.583, 0.7845], ["O", 0.4665, 0.2059, 0.9093], ["O", 0.1636, 0.3653, 0.6653], ["O", 0.0896, 0.8872, 0.8517], ["O", 0.8564, 0.984, 0.8426], ["Lu", 0.9672, 0.354, 0.8102], ["O", 0.38, 0.6928, 0.6709], ["Lu", 0.341, 0.4748, 0.695], ["O", 0.3114, 0.6629, 0.9593], ["Si", 0.3081, 0.9783, 0.6757], ["Lu", 0.1609, 0.6747, 0.9329], ["Si", 0.0908, 0.546, 0.756], ["Lu", 0.5724, 0.5937, 0.7521], ["O", 0.5899, 0.737, 0.8424], ["O", 0.4808, 0.471, 0.6638], ["O", 0.0562, 0.8001, 0.793], ["O", 0.6008, 0.2448, 0.8602], ["O", 0.1833, 0.8442, 0.9583], ["Lu", 0.9622, 0.6391, 0.8587], ["O", 0.8044, 0.2268, 0.7226], ["O", 0.9615, 0.7823, 0.8997], ["O", 0.9874, 0.0034, 0.9585], ["Si", 0.3625, 0.8291, 0.8831], ["O", 0.3104, 0.1861, 0.9582], ["Lu", 0.9873, 0.3305, 0.6911], ["Si", 0.1098, 0.9042, 0.8871], ["O", 0.9987, 0.5062, 0.6687], ["O", 0.3019, 0.6695, 0.896], ["O", 0.7568, 0.2712, 0.8157], ["O", 0.0479, 0.3338, 0.9154], ["Si", 0.6171, 0.2898, 0.8936], ["O", 0.3392, 0.1058, 0.763], ["O", 0.892, 0.0253, 0.7281], ["Lu", 0.6805, 0.0646, 0.9276], ["Si", 0.3449, 0.4424, 0.8133], ["Lu", 0.112, 0.1642, 0.9299], ["O", 0.5229, 0.0475, 0.9596], ["O", 0.0178, 0.8583, 0.7202], ["Si", 0.0058, 0.3399, 0.9492], ["O", 0.9348, 0.4835, 0.7729], ["O", 0.5739, 0.2589, 0.7135], ["O", 0.1683, 0.8406, 0.6635], ["Lu", 0.8507, 0.6383, 0.7854], ["O", 0.9979, 0.4813, 0.9594], ["O", 0.596, 0.128, 0.7652], ["O", 0.4529, 0.4069, 0.8313], ["O", 0.0938, 0.4247, 0.7354], ["O", 0.2274, 0.8507, 0.8949], ["O", 0.7244, 0.0722, 0.8762], ["O", 0.0541, 0.5327, 0.8417], ["O", 0.8577, 0.2037, 0.9597], ["Lu", 0.8224, 0.5002, 0.9318], ["O", 0.789, 0.7652, 0.7515], ["Lu", 0.1367, 0.4619, 0.8744], ["O", 0.1814, 0.0496, 0.9042], ["O", 0.3914, 0.4667, 0.9047], ["Lu", 0.8308, 0.8333, 0.9291], ["Lu", 0.61, 0.353, 0.8185], ["O", 0.1184, 0.6755, 0.7346], ["Lu", 0.4723, 0.6698, 0.9307], ["O", 0.486, 0.4329, 0.722], ["Lu", 0.3474, 0.0253, 0.9348], ["Lu", 0.7308, 0.3459, 0.7472], ["Lu", 0.0914, 0.2266, 0.7565], ["Lu", 0.3618, 0.202, 0.7193], ["O", 0.4376, 0.5714, 0.7892], ["O", 0.6482, 0.7185, 0.9032], ["O", 0.3139, 0.126, 0.6664], ["Lu", 0.6138, 0.0797, 0.836], ["O", 0.1337, 0.3268, 0.9643], ["O", 0.3645, 0.8906, 0.7802], ["O", 0.8221, 0.6471, 0.6654], ["O", 0.6477, 0.4574, 0.7757], ["O", 0.2139, 0.2704, 0.7182], ["Si", 0.927, 0.9085, 0.7393], ["Lu", 0.6487, 0.4624, 0.6878], ["Lu", 0.9869, 0.6719, 0.6943], ["O", 0.4964, 0.543, 0.9624], ["O", 0.0459, 0.0062, 0.766], ["Lu", 0.7316, 0.0462, 0.7517], ["O", 0.6657, 0.3157, 0.6611], ["O", 0.9214, 0.0487, 0.9012], ["Lu", 0.4757, 0.3761, 0.9363], ["O", 0.8287, 0.1729, 0.6643], ["O", 0.9981, 0.5558, 0.9004], ["O", 0.9909, 0.249, 0.8557], ["O", 0.5013, 0.6771, 0.717], ["O", 0.4518, 0.9893, 0.6621], ["Lu", 0.3764, 0.7241, 0.8081], ["O", 0.6422, 0.9252, 0.8038], ["Lu", 0.5451, 0.5613, 0.8698], ["O", 0.8416, 0.6759, 0.957], ["O", 0.6491, 0.3788, 0.9606], ["O", 0.7869, 0.5564, 0.8316], ["Lu", 0.6431, 0.1388, 0.6878]]}, "structure_after_r2scan": {"lattice_angstrom": [[9.567, 5.524, 0.0], [-9.567, 5.524, 0.0], [0.0, 0.0, 44.936]], "sites_fractional": [["Ga", 0.9977, 0.4952, 0.6265], ["Ga", 0.1634, 0.8261, 0.6218], ["Ga", 0.9994, 0.9975, 0.6179], ["Ga", 0.1658, 0.3363, 0.6254], ["Ga", 0.3401, 0.6674, 0.6291], ["Ga", 0.3343, 0.1632, 0.6257], ["Ga", 0.4968, 0.4935, 0.6242], ["Ga", 0.6633, 0.8265, 0.6261], ["Ga", 0.4935, 0.9943, 0.621], ["Ga", 0.6671, 0.3265, 0.6217], ["Ga", 0.8264, 0.6572, 0.6255], ["Ga", 0.8314, 0.1635, 0.6237], ["N", 0.1696, 0.6609, 0.6117], ["N", 0.327, 0.9964, 0.6084], ["N", 0.1677, 0.1669, 0.6114], ["N", 0.3332, 0.5011, 0.6108], ["N", 0.4993, 0.8293, 0.6103], ["N", 0.4967, 0.3265, 0.6094], ["N", 0.6642, 0.6623, 0.6104], ["N", 0.8306, 0.994, 0.6104], ["N", 0.6635, 0.1571, 0.6083], ["N", 0.8351, 0.4971, 0.6094], ["N", 0.9953, 0.8275, 0.6103], ["N", 0.9981, 0.3307, 0.6099], ["Ga", 0.1678, 0.6642, 0.5677], ["Ga", 0.3328, 0.0004, 0.5659], ["Ga", 0.169, 0.1691, 0.5667], ["Ga", 0.3337, 0.5014, 0.5675], ["Ga", 0.4992, 0.8314, 0.5671], ["Ga", 0.4995, 0.3327, 0.5666], ["Ga", 0.6663, 0.666, 0.5672], ["Ga", 0.8308, 0.999, 0.5664], ["Ga", 0.6664, 0.1656, 0.5658], ["Ga", 0.8345, 0.5, 0.5667], ["Ga", 0.9988, 0.8307, 0.566], ["Ga", 1.0, 0.3339, 0.5671], ["N", 0.0, 0.5, 0.5524], ["N", 0.1667, 0.8333, 0.5524], ["N", 0.0, 0.0, 0.5524], ["N", 0.1667, 0.3333, 0.5524], ["N", 0.3333, 0.6667, 0.5524], ["N", 0.3333, 0.1667, 0.5524], ["N", 0.5, 0.5, 0.5524], ["N", 0.6667, 0.8333, 0.5524], ["N", 0.5, 0.0, 0.5524], ["N", 0.6667, 0.3333, 0.5524], ["N", 0.8333, 0.6667, 0.5524], ["N", 0.8333, 0.1667, 0.5524], ["Ga", 0.0, 0.5, 0.5088], ["Ga", 0.1667, 0.8333, 0.5088], ["Ga", 0.0, 0.0, 0.5088], ["Ga", 0.1667, 0.3333, 0.5088], ["Ga", 0.3333, 0.6667, 0.5088], ["Ga", 0.3333, 0.1667, 0.5088], ["Ga", 0.5, 0.5, 0.5088], ["Ga", 0.6667, 0.8333, 0.5088], ["Ga", 0.5, 0.0, 0.5088], ["Ga", 0.6667, 0.3333, 0.5088], ["Ga", 0.8333, 0.6667, 0.5088], ["Ga", 0.8333, 0.1667, 0.5088], ["N", 0.1667, 0.6667, 0.4946], ["N", 0.3333, 1.0, 0.4946], ["N", 0.1667, 0.1667, 0.4946], ["N", 0.3333, 0.5, 0.4946], ["N", 0.5, 0.8333, 0.4946], ["N", 0.5, 0.3333, 0.4946], ["N", 0.6667, 0.6667, 0.4946], ["N", 0.8333, 1.0, 0.4946], ["N", 0.6667, 0.1667, 0.4946], ["N", 0.8333, 0.5, 0.4946], ["N", 0.0, 0.8333, 0.4946], ["N", 1.0, 0.3333, 0.4946], ["Ga", 0.1667, 0.6667, 0.451], ["Ga", 0.3333, 1.0, 0.451], ["Ga", 0.1667, 0.1667, 0.451], ["Ga", 0.3333, 0.5, 0.451], ["Ga", 0.5, 0.8333, 0.451], ["Ga", 0.5, 0.3333, 0.451], ["Ga", 0.6667, 0.6667, 0.451], ["Ga", 0.8333, 1.0, 0.451], ["Ga", 0.6667, 0.1667, 0.451], ["Ga", 0.8333, 0.5, 0.451], ["Ga", 0.0, 0.8333, 0.451], ["Ga", 1.0, 0.3333, 0.451], ["N", 0.0, 0.5, 0.4368], ["N", 0.1667, 0.8333, 0.4368], ["N", 0.0, 0.0, 0.4368], ["N", 0.1667, 0.3333, 0.4368], ["N", 0.3333, 0.6667, 0.4368], ["N", 0.3333, 0.1667, 0.4368], ["N", 0.5, 0.5, 0.4368], ["N", 0.6667, 0.8333, 0.4368], ["N", 0.5, 0.0, 0.4368], ["N", 0.6667, 0.3333, 0.4368], ["N", 0.8333, 0.6667, 0.4368], ["N", 0.8333, 0.1667, 0.4368], ["Ga", 0.0, 0.5, 0.3932], ["Ga", 0.1667, 0.8333, 0.3932], ["Ga", 0.0, 0.0, 0.3932], ["Ga", 0.1667, 0.3333, 0.3932], ["Ga", 0.3333, 0.6667, 0.3932], ["Ga", 0.3333, 0.1667, 0.3932], ["Ga", 0.5, 0.5, 0.3932], ["Ga", 0.6667, 0.8333, 0.3932], ["Ga", 0.5, 0.0, 0.3932], ["Ga", 0.6667, 0.3333, 0.3932], ["Ga", 0.8333, 0.6667, 0.3932], ["Ga", 0.8333, 0.1667, 0.3932], ["N", 0.1667, 0.6667, 0.379], ["N", 0.3333, 1.0, 0.379], ["N", 0.1667, 0.1667, 0.379], ["N", 0.3333, 0.5, 0.379], ["N", 0.5, 0.8333, 0.379], ["N", 0.5, 0.3333, 0.379], ["N", 0.6667, 0.6667, 0.379], ["N", 0.8333, 1.0, 0.379], ["N", 0.6667, 0.1667, 0.379], ["N", 0.8333, 0.5, 0.379], ["N", 0.0, 0.8333, 0.379], ["N", 1.0, 0.3333, 0.379], ["H", 0.3333, 1.0, 0.3563], ["H", 0.1667, 0.1667, 0.3563], ["H", 0.3333, 0.5, 0.3563], ["H", 0.5, 0.8333, 0.3563], ["H", 0.6667, 0.6667, 0.3563], ["H", 0.6667, 0.1667, 0.3563], ["H", 0.8333, 0.5, 0.3563], ["H", 0.0, 0.8333, 0.3563], ["H", 1.0, 0.3333, 0.3563], ["Ga", 0.002, 0.5018, 0.0038], ["Ga", 0.1696, 0.8381, 0.9991], ["Ga", 0.0007, 0.0021, 0.9996], ["Ga", 0.1705, 0.3363, 0.0049], ["Ga", 0.3348, 0.6689, 0.9993], ["Ga", 0.332, 0.1722, 0.9997], ["Ga", 0.5037, 0.51, 0.0016], ["Ga", 0.6687, 0.8398, 0.9966], ["Ga", 0.5063, 0.0073, 0.9994], ["Ga", 0.6645, 0.3378, 0.0002], ["Ga", 0.8359, 0.67, 0.9987], ["Ga", 0.8361, 0.1711, 0.002], ["N", 0.1684, 0.6706, 0.0141], ["N", 0.3369, 0.0062, 0.0133], ["N", 0.1661, 0.1663, 0.0153], ["N", 0.3351, 0.5055, 0.0157], ["N", 0.5023, 0.8372, 0.013], ["N", 0.4979, 0.3378, 0.0146], ["N", 0.6734, 0.6768, 0.0138], ["N", 0.8338, 0.0029, 0.0137], ["N", 0.671, 0.1741, 0.0146], ["N", 0.8354, 0.5036, 0.0143], ["N", 0.003, 0.8363, 0.0137], ["N", 0.0013, 0.3363, 0.0165], ["Ga", 0.1679, 0.6681, 0.0578], ["Ga", 0.3339, 0.0009, 0.0571], ["Ga", 0.1666, 0.1653, 0.0583], ["Ga", 0.3343, 0.5017, 0.0585], ["Ga", 0.5011, 0.8339, 0.0568], ["Ga", 0.4992, 0.3336, 0.0578], ["Ga", 0.6685, 0.6692, 0.0572], ["Ga", 0.8329, 0.9993, 0.0573], ["Ga", 0.6669, 0.1677, 0.0578], ["Ga", 0.8329, 0.5008, 0.0578], ["Ga", 0.0004, 0.8334, 0.0571], ["Ga", 0.9995, 0.3332, 0.0592], ["N", 0.0, 0.5, 0.072], ["N", 0.1667, 0.8333, 0.072], ["N", 0.0, 0.0, 0.072], ["N", 0.1667, 0.3333, 0.072], ["N", 0.3333, 0.6667, 0.072], ["N", 0.3333, 0.1667, 0.072], ["N", 0.5, 0.5, 0.072], ["N", 0.6667, 0.8333, 0.072], ["N", 0.5, 0.0, 0.072], ["N", 0.6667, 0.3333, 0.072], ["N", 0.8333, 0.6667, 0.072], ["N", 0.8333, 0.1667, 0.072], ["Ga", 0.0, 0.5, 0.1156], ["Ga", 0.1667, 0.8333, 0.1156], ["Ga", 0.0, 0.0, 0.1156], ["Ga", 0.1667, 0.3333, 0.1156], ["Ga", 0.3333, 0.6667, 0.1156], ["Ga", 0.3333, 0.1667, 0.1156], ["Ga", 0.5, 0.5, 0.1156], ["Ga", 0.6667, 0.8333, 0.1156], ["Ga", 0.5, 0.0, 0.1156], ["Ga", 0.6667, 0.3333, 0.1156], ["Ga", 0.8333, 0.6667, 0.1156], ["Ga", 0.8333, 0.1667, 0.1156], ["N", 0.1667, 0.6667, 0.1298], ["N", 0.3333, 1.0, 0.1298], ["N", 0.1667, 0.1667, 0.1298], ["N", 0.3333, 0.5, 0.1298], ["N", 0.5, 0.8333, 0.1298], ["N", 0.5, 0.3333, 0.1298], ["N", 0.6667, 0.6667, 0.1298], ["N", 0.8333, 1.0, 0.1298], ["N", 0.6667, 0.1667, 0.1298], ["N", 0.8333, 0.5, 0.1298], ["N", 0.0, 0.8333, 0.1298], ["N", 1.0, 0.3333, 0.1298], ["Ga", 0.1667, 0.6667, 0.1734], ["Ga", 0.3333, 1.0, 0.1734], ["Ga", 0.1667, 0.1667, 0.1734], ["Ga", 0.3333, 0.5, 0.1734], ["Ga", 0.5, 0.8333, 0.1734], ["Ga", 0.5, 0.3333, 0.1734], ["Ga", 0.6667, 0.6667, 0.1734], ["Ga", 0.8333, 1.0, 0.1734], ["Ga", 0.6667, 0.1667, 0.1734], ["Ga", 0.8333, 0.5, 0.1734], ["Ga", 0.0, 0.8333, 0.1734], ["Ga", 1.0, 0.3333, 0.1734], ["N", 0.0, 0.5, 0.1876], ["N", 0.1667, 0.8333, 0.1876], ["N", 0.0, 0.0, 0.1876], ["N", 0.1667, 0.3333, 0.1876], ["N", 0.3333, 0.6667, 0.1876], ["N", 0.3333, 0.1667, 0.1876], ["N", 0.5, 0.5, 0.1876], ["N", 0.6667, 0.8333, 0.1876], ["N", 0.5, 0.0, 0.1876], ["N", 0.6667, 0.3333, 0.1876], ["N", 0.8333, 0.6667, 0.1876], ["N", 0.8333, 0.1667, 0.1876], ["Ga", 0.0, 0.5, 0.2312], ["Ga", 0.1667, 0.8333, 0.2312], ["Ga", 0.0, 0.0, 0.2312], ["Ga", 0.1667, 0.3333, 0.2312], ["Ga", 0.3333, 0.6667, 0.2312], ["Ga", 0.3333, 0.1667, 0.2312], ["Ga", 0.5, 0.5, 0.2312], ["Ga", 0.6667, 0.8333, 0.2312], ["Ga", 0.5, 0.0, 0.2312], ["Ga", 0.6667, 0.3333, 0.2312], ["Ga", 0.8333, 0.6667, 0.2312], ["Ga", 0.8333, 0.1667, 0.2312], ["N", 0.1667, 0.6667, 0.2454], ["N", 0.3333, 1.0, 0.2454], ["N", 0.1667, 0.1667, 0.2454], ["N", 0.3333, 0.5, 0.2454], ["N", 0.5, 0.8333, 0.2454], ["N", 0.5, 0.3333, 0.2454], ["N", 0.6667, 0.6667, 0.2454], ["N", 0.8333, 1.0, 0.2454], ["N", 0.6667, 0.1667, 0.2454], ["N", 0.8333, 0.5, 0.2454], ["N", 0.0, 0.8333, 0.2454], ["N", 1.0, 0.3333, 0.2454], ["H", 0.3333, 1.0, 0.2681], ["H", 0.1667, 0.1667, 0.2681], ["H", 0.3333, 0.5, 0.2681], ["H", 0.5, 0.8333, 0.2681], ["H", 0.6667, 0.6667, 0.2681], ["H", 0.6667, 0.1667, 0.2681], ["H", 0.8333, 0.5, 0.2681], ["H", 0.0, 0.8333, 0.2681], ["H", 1.0, 0.3333, 0.2681], ["O", 0.4842, 0.9099, 0.9084], ["Si", 0.4438, 0.0426, 0.7807], ["Si", 0.7256, 0.8448, 0.8244], ["O", 0.285, 0.503, 0.8369], ["O", 0.4653, 0.1039, 0.8142], ["Lu", 0.0392, 0.9466, 0.8126], ["O", 0.2162, 0.2917, 0.7972], ["O", 0.6779, 0.4493, 0.8981], ["O", 0.9122, 0.1724, 0.7796], ["O", 0.6753, 0.8592, 0.9548], ["Si", 0.5325, 0.7799, 0.6909], ["O", 0.5761, 0.9207, 0.7106], ["Lu", 0.1844, 0.8614, 0.7527], ["O", 0.8235, 0.794, 0.8082], ["O", 0.4129, 0.8482, 0.8489], ["O", 0.3101, 0.9653, 0.7111], ["O", 0.7462, 0.2667, 0.914], ["O", 0.6553, 0.8219, 0.6663], ["Si", 0.8843, 0.086, 0.8703], ["O", 0.8173, 0.5099, 0.7196], ["O", 0.194, 0.5671, 0.7838], ["O", 0.4801, 0.1988, 0.9089], ["O", 0.164, 0.3524, 0.6654], ["O", 0.0903, 0.8695, 0.8525], ["O", 0.8634, 0.9727, 0.8435], ["Lu", 0.97, 0.3463, 0.8092], ["O", 0.382, 0.6813, 0.6709], ["Lu", 0.3413, 0.4587, 0.6958], ["O", 0.3228, 0.6588, 0.9587], ["Si", 0.3083, 0.9673, 0.6757], ["Lu", 0.1714, 0.6701, 0.9327], ["Si", 0.0951, 0.5319, 0.755], ["Lu", 0.5739, 0.5762, 0.7529], ["O", 0.5978, 0.7239, 0.8423], ["O", 0.4831, 0.4618, 0.6639], ["O", 0.0594, 0.7847, 0.7934], ["O", 0.616, 0.236, 0.8603], ["O", 0.192, 0.8399, 0.9583], ["Lu", 0.9497, 0.6234, 0.8614], ["O", 0.8073, 0.2107, 0.7229], ["O", 0.9761, 0.775, 0.9021], ["O", 0.9975, 0.0006, 0.9588], ["Si", 0.3726, 0.8183, 0.883], ["O", 0.3191, 0.1809, 0.9576], ["Lu", 0.9873, 0.3213, 0.6909], ["Si", 0.1205, 0.8951, 0.8874], ["O", 0.0017, 0.4964, 0.6676], ["O", 0.3059, 0.6567, 0.8952], ["O", 0.7587, 0.2666, 0.8133], ["O", 0.0565, 0.3265, 0.9155], ["Si", 0.6325, 0.28, 0.8938], ["O", 0.3393, 0.0855, 0.764], ["O", 0.8838, 0.9965, 0.7282], ["Lu", 0.6902, 0.0518, 0.9274], ["Si", 0.3423, 0.4263, 0.8138], ["Lu", 0.1217, 0.1589, 0.9296], ["O", 0.5321, 0.0412, 0.9594], ["O", 0.0191, 0.8406, 0.7202], ["Si", 0.0138, 0.3333, 0.9492], ["O", 0.9398, 0.4723, 0.7719], ["O", 0.5767, 0.2443, 0.7142], ["O", 0.168, 0.8309, 0.6632], ["Lu", 0.8513, 0.6249, 0.7884], ["O", 0.0075, 0.4758, 0.9597], ["O", 0.5958, 0.1091, 0.7655], ["O", 0.4493, 0.3943, 0.8331], ["O", 0.0997, 0.4105, 0.7347], ["O", 0.2419, 0.8473, 0.895], ["O", 0.7283, 0.0598, 0.8761], ["O", 0.0376, 0.5187, 0.8418], ["O", 0.8657, 0.1982, 0.9599], ["Lu", 0.8328, 0.4921, 0.9332], ["O", 0.7943, 0.7405, 0.7528], ["Lu", 0.1301, 0.4527, 0.8738], ["O", 0.1902, 0.0436, 0.9033], ["O", 0.4165, 0.4642, 0.9033], ["Lu", 0.8426, 0.8277, 0.9298], ["Lu", 0.6026, 0.3356, 0.819], ["O", 0.1243, 0.6608, 0.7334], ["Lu", 0.4816, 0.6607, 0.9286], ["O", 0.4869, 0.417, 0.7224], ["Lu", 0.3584, 0.0193, 0.9345], ["Lu", 0.7353, 0.3313, 0.7482], ["Lu", 0.0949, 0.2111, 0.7565], ["Lu", 0.3648, 0.1858, 0.7209], ["O", 0.4392, 0.5552, 0.7897], ["O", 0.6663, 0.7131, 0.9031], ["O", 0.3149, 0.1156, 0.6665], ["Lu", 0.6247, 0.0708, 0.8347], ["O", 0.1418, 0.3215, 0.9645], ["O", 0.3658, 0.8718, 0.7806], ["O", 0.8218, 0.6346, 0.6653], ["O", 0.6518, 0.4442, 0.7765], ["O", 0.2157, 0.2518, 0.7181], ["Si", 0.927, 0.8869, 0.74], ["Lu", 0.649, 0.4466, 0.6881], ["Lu", 0.9879, 0.6583, 0.6941], ["O", 0.5012, 0.5342, 0.9618], ["O", 0.0479, 0.9889, 0.7657], ["Lu", 0.7351, 0.0309, 0.7524], ["O", 0.6618, 0.2998, 0.6608], ["O", 0.9263, 0.0411, 0.902], ["Lu", 0.4874, 0.3698, 0.9356], ["O", 0.8291, 0.1637, 0.6639], ["O", 0.0058, 0.5456, 0.9011], ["O", 0.9929, 0.238, 0.8559], ["O", 0.5083, 0.6628, 0.7164], ["O", 0.4519, 0.9786, 0.6619], ["Lu", 0.3773, 0.7078, 0.8082], ["O", 0.6533, 0.9142, 0.8035], ["Lu", 0.5792, 0.5552, 0.8688], ["O", 0.8489, 0.6687, 0.9578], ["O", 0.6572, 0.3709, 0.9609], ["O", 0.7655, 0.545, 0.8361], ["Lu", 0.6434, 0.1238, 0.6886]]}, "definitions": "The barrier for holes is the channel's valence edge less the insulator's, and that for electrons is the insulator's conduction edge less the channel's. By our own rule, the glass's valence edge passes over one filled level for every 20 anions, which in oxides usually puts it 0.2 to 0.7 eV under the highest, and with nitrogen can put it further. Its conduction edge passes over up to as many empty levels that are spread over fewer than ten atoms.", "run_times": ["r²SCAN and HSE06 on the channel's crystal (4 atoms): 11 s on 16 vCPUs (Intel Xeon).", "melt, quench and vibrations of the glass with PET-MAD, 6 runs (106 atoms): 915 to 2,769 s each on 4 vCPUs (AMD EPYC, Intel Xeon).", "r²SCAN relaxation of the glass in the DFT code, 6 runs (106 atoms): 252 to 762 s each on 16 vCPUs (AMD EPYC, Intel Xeon).", "levels of the glass in the DFT code, once with HSE06 and twice with dielectric-dependent PBE0, 6 runs (106 atoms): 599 to 794 s each on 16 vCPUs (Intel Xeon).", "melt and quench of the insulator on the channel with PET-MAD, 10 runs (283 atoms): 1,210 to 1,611 s each on 16 vCPUs (AMD EPYC).", "r²SCAN relaxation of the stack in the DFT code, 10 runs (373 atoms): 487 to 1,482 s each on 16 vCPUs (AMD EPYC, Intel Xeon)."]}